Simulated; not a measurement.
{"formula": "TlGeTaS5", "space_group": "P-1", "property": "electric field gradients and quadrupole couplings", "method": {"name": "r²SCAN", "program": "dft", "known_error": "In our tests on 74 crystals, 83 quadrupole couplings of various elements lay typically 10% from the measured ones, and within 25% four times in five, though small ones can be far off."}, "notes": ["The gradients are for atoms at rest. Vzz is the tensor's principal value of largest size. A coupling is the size of eQVzz/h, for the isotope's tabulated quadrupole moment Q (Stone, IAEA, INDC(NDS)-0833, 2021). A site's number counts its element's sites in the structure's order.", "Spin–orbit coupling is left out, which can move the gradients at and beside Tl and Ta. In our tests it moved some heavy elements' by next to nothing, and Bi's in Bi₂Se₃ by over half.", "We haven't compared a gradient at Tl with measurement, so the known error doesn't cover it."], "caution": "Some of these results are doubtful; see the notes after them.", "values": {"sites": {"Tl": {"Vzz_1e21_V_per_m2": -3.61, "asymmetry": 0.73}, "Ge": {"Vzz_1e21_V_per_m2": 4.99, "asymmetry": 0.54, "isotope": "73Ge", "quadrupole_coupling_size_MHz": 23.6, "highest_NQR_line_MHz": 3.84}, "Ta": {"Vzz_1e21_V_per_m2": 6.34, "asymmetry": 0.09, "isotope": "181Ta", "quadrupole_coupling_size_MHz": 486, "highest_NQR_line_MHz": 104}, "S1": {"Vzz_1e21_V_per_m2": -14.3, "asymmetry": 0.62, "Vzz_axis": "along b", "isotope": "33S", "quadrupole_coupling_size_MHz": 23.9, "highest_NQR_line_MHz": 12.7}, "S2": {"Vzz_1e21_V_per_m2": -3.53, "asymmetry": 0.29, "Vzz_axis": "at 20° to its shortest bond (to Ta)", "isotope": "33S", "quadrupole_coupling_size_MHz": 5.93, "highest_NQR_line_MHz": 3.0}, "S3": {"Vzz_1e21_V_per_m2": 2.53, "asymmetry": 0.97, "Vzz_axis": "at 87° to its shortest bond (to Ta)", "isotope": "33S", "quadrupole_coupling_size_MHz": 4.25, "highest_NQR_line_MHz": 2.43}, "S4": {"Vzz_1e21_V_per_m2": 13.4, "asymmetry": 0.31, "Vzz_axis": "towards a neighbouring Ge", "isotope": "33S", "quadrupole_coupling_size_MHz": 22.6, "highest_NQR_line_MHz": 11.5}, "S5": {"Vzz_1e21_V_per_m2": 13.0, "asymmetry": 0.29, "Vzz_axis": "towards a neighbouring Ge", "isotope": "33S", "quadrupole_coupling_size_MHz": 21.8, "highest_NQR_line_MHz": 11.1}}}, "structure": {"cell": {"a": 6.869, "b": 6.997, "c": 8.931, "alpha": 79.91, "beta": 71.94, "gamma": 75.22}, "sites": [["Tl", "2i", 0.0954, 0.4298, 0.2048], ["Ge", "2i", 0.2085, 0.9821, 0.8779], ["Ta", "2i", 0.4732, 0.7608, 0.4949], ["S", "2i", 0.1208, 0.9434, 0.145], ["S", "2i", 0.2451, 0.0674, 0.4985], ["S", "2i", 0.2571, 0.5646, 0.4703], ["S", "2i", 0.3645, 0.2339, 0.7961], ["S", "2i", 0.3931, 0.6978, 0.7906]], "relaxed_in": "r²SCAN", "starting_structure": "a calculated one from the Open Quantum Materials Database"}, "ground_state": {"method": "r²SCAN", "program": "dft", "energy_above_hull_meV_per_atom": 0, "magnetic_order": "none"}, "notes_on_the_results": {"notes": ["By Löwdin's projections, S1's p orbital along the axis of Vzz holds 1.74 electrons, and the two across it 1.36 each on average; S4's p orbital along the axis of Vzz holds 1.28 electrons, and the two across it 1.64 each on average; S5's p orbital along the axis of Vzz holds 1.28 electrons, and the two across it 1.64 each on average. These counts move charge from anions to cations, so they compare only between sites with like neighbours, and to about 0.03 electron. In our tests such counts followed large changes of a gradient, but not always those of about 10%.", "Where the asymmetry is near 1, Vzz's sign and axis say little.", "The remaining notes are on the crystal's structure and ground state.", "Without spin–orbit coupling, a narrow gap in r²SCAN of a compound of Sb, Te, Hg or Tl can be too wide as well as too narrow."]}, "run_times": {"this_property": ["r²SCAN single point with electric field gradients (16 atoms, 120 k-points): 11 s on 16 vCPUs (Intel Xeon).", "r²SCAN single point (16 atoms, 120 k-points): 15 s on 16 vCPUs (Intel Xeon).", "Together these used 6.9 vCPU-minutes."]}}